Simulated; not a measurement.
{"formula": "AgCuIn2Te4", "space_group": "I-4", "property": "surface energy and band edges", "of": {"face": "(0 0 1)", "terminations": ["half a plane of Te, with CuIn at 1.51 Å beneath it as cut", "half a plane of Te, with AgIn at 1.66 Å beneath it as cut"]}, "method": {"name": "r²SCAN+rVV10 on a slab, with HSE06 for the band edges that are marked so", "program": "dft", "known_error": "In our tests on ten faces, ionisation energies were on average 0.4 eV off in HSE06 and 0.8 in r²SCAN, and up to 1.1 and 1.7 too low (MgO), and seven faces' affinities 0.3 and 0.4 eV off on average, and up to 0.9 and 1.2; the surface energy is untested."}, "notes": ["The cut leaves half of one plane on each side, and a face that ends in a whole plane can have very different values.", "The cut breaks 5.0 In–Te (2.81 to 2.82 Å), 2.5 Ag–Te (2.76 Å) and 2.5 Cu–Te (2.57 Å) bonds per nm², for the two new faces together.", "The slab's two sides differ, so its energy and stress are their means, and any pair of numbers is in the order of the terminations.", "The slab is bare and stoichiometric. A learned potential (PET-OMat) chose its cut and starting positions, from which r²SCAN+rVV10 relaxed it, with its middle held. A reconstruction may have been missed.", "The remaining notes are on the crystal's structure and ground state.", "The ground state's two gaps alone don't show whether spin–orbit coupling has inverted the bands.", "r²SCAN+rVV10 puts Cu's and Ag's filled d levels too high, so such a compound's gap is typically 0.6 to 1.1 eV too narrow, and can close.", "With spin–orbit coupling a gap in r²SCAN+rVV10 is usually too narrow, unless the bands are inverted, so it needn't be nearer the real one than the gap without."], "caution": "Some of these results are doubtful; see the notes after them.", "structure": {"cell": {"a": 6.316, "c": 12.662}, "sites": [["Ag", "2a", 0, 0, 0], ["Cu", "2c", 0, 0.5, 0.25], ["In", "2b", 0, 0, 0.5], ["In", "2d", 0, 0.5, 0.75], ["Te", "8g", 0.2304, 0.2637, 0.1308]], "relaxed_in": "r²SCAN+rVV10", "starting_structure": "a calculated one from the Materials Project", "slab": {"atoms": 48, "thickness_A": 19.0, "surface_cell": {"a": 6.32, "b": 12.63, "gamma": 90.0}}}, "values": {"mean_surface_energy_J_per_m2": 0.59, "ionisation_energy_eV": [4.59, 4.54], "electron_affinity_eV": [4.12, 4.08], "ionisation_energy_hse06_eV": [4.81, 4.76], "electron_affinity_hse06_eV": [3.84, 3.78], "mean_tensile_surface_stress_averaged_over_directions_N_per_m": 0.6, "outer_atoms_move_out_from_slab_middle_A": [{"Te": -0.1}, {"Te": -0.04}]}, "ground_state": {"method": "r²SCAN+rVV10", "program": "dft", "energy_above_hull_meV_per_atom": 3, "magnetic_order": "none"}, "notes_on_the_results": {"notes": ["Relaxing forms new Te–Te bonds of 2.82 Å.", "It moves In atoms by up to 1.9 Å, so the values are of a face that has rearranged, and may no longer end as it was cut.", "The surface energy isn't converged with thickness: a thinner slab gives 0.65 J/m².", "The values leave out spin–orbit coupling, which takes the crystal's gap from 0.47 to 0.27 eV, and can move both band edges. If it inverts the bands, the real face may have states that cross the gap.", "Another cut of this face, which the learned potential puts about as low or lower, wasn't calculated to the end or failed a check."]}, "run_times": {"this_property": ["The learned potential PET-OMat, first guess at the structure, which DFT may not use (8 atoms): 11 s on 4 vCPUs (AMD EPYC).", "The learned potential PET-OMat, screening and relaxations of candidate slabs, 3 runs (at most 128 atoms): from 44 s (1 face) to 6.1 min (14 faces) on 16 vCPUs (AMD EPYC), summing to 7.9 min.", "r²SCAN+rVV10 single point, 22 runs: from 20 s (32 atoms, 6 k-points, cell with vacuum) to 3.4 min (48 atoms, 45 k-points, cell with vacuum) on 16 vCPUs (AMD EPYC), summing to 22 min.", "r²SCAN+rVV10 single point, 3 runs (8 atoms): from 23 s (128 k-points) to 40 s (150 k-points) on 4 vCPUs (AMD EPYC), summing to 95 s.", "r²SCAN+rVV10 relaxation in a fixed cell, 8 runs (cell with vacuum): from 25 s (24 atoms, 9 k-points, 5 steps) to 3.0 min (48 atoms, 8 k-points, 12 steps) on 16 vCPUs (AMD EPYC), summing to 9.5 min.", "r²SCAN+rVV10 single point with band energies, 4 runs (cell with vacuum): from 72 s (32 atoms, 20 k-points, bands at 20 k-points) to 3.0 min (48 atoms, 15 k-points, bands at 17 k-points) on 16 vCPUs (AMD EPYC), summing to 7.4 min.", "r²SCAN+rVV10 single point with band energies (8 atoms, 75 k-points, bands at 1 k-point): 12 s on 4 vCPUs (AMD EPYC).", "HSE06 single point with band energies (8 atoms, 75 k-points, bands at 1 k-point): 34 s on 16 vCPUs (AMD EPYC).", "HSE06 single point, 5 runs: from 62 s (8 atoms, 75 k-points) to 30 min (32 atoms, 6 k-points, cell with vacuum) on 16 vCPUs (AMD EPYC), summing to 77 min.", "Together these used 33 vCPU-hours.", "These runs were for 5 cuts of its faces together."]}}